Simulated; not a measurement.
{"material": "amorphous B₀.₆Y₀.₄O₀.₉₁N₀.₃₉ on 4H-SiC", "family": "amorphous insulators on GaN and silicon carbide", "design": {"channel": "4H-SiC", "host": "B", "guest": "Y", "share": 0.4, "nitrogen": 0.3}, "what": "one periodic stack of amorphous B₀.₆Y₀.₄O₀.₉₁N₀.₃₉ and 4H-SiC(0001), with two interfaces", "formula": "Y20B30C120H24N22O54Si120", "method": "Quenched from the melt with the learned potential PET-MAD, and partly relaxed in r²SCAN with the channel's inner planes held. The barriers use this stack's line-up, HSE06 edges for the channel, and dielectric-dependent PBE0 edges for the vibrating glass. The channel is two mirrored halves, whose backs are capped with hydrogen and face each other across a gap.", "check_against_measurements": {"summary": "Barriers for holes were compared with 18 photoemission values from three groups, mostly of simple oxides on GaN. A change of insulator within one group's values was 0.63 eV off, against 1.03 eV for predicting no change, but among the metal oxides alone it was hardly better than predicting no change. Barriers for electrons failed the same check (1.6 eV off, no better than no change), and oxynitrides, the interface's own dipole and the other properties are unchecked.", "properties": {"barrier for holes": {"bar": "missed, with an error in a change of 0.63 eV, where 0.5 was allowed and predicting no change gives 1.03", "least_change_taken_as_resolved": "0.65 eV"}}, "failed": {"barrier for electrons": "an error in a change of 1.63 eV, against a bar of 0.50 and 1.60 for predicting no change"}}, "known_limit": "Against 12 measured cases on GaN and SiC, ten of this method's conduction edges were within about 0.8 eV, as often high as low. MgO's was about 3 eV too low, and that of an oxide of Al and Ti 1.5 eV too high. So a change in the barrier for electrons between insulators was no better than predicting none.", "caveats": ["By our own rule, a cell is partly crystallised if its cations' strongest Bragg peak is over half a perfect crystal's. Glassy ones have 0.15 to 0.4 of it, and some lie between.", "The hybrid's gaps of these glasses can miss those of real films by about 2 eV either way. Silica's is 9.9 eV against a measured 8.9 (Afanas'ev and Stesmans, 2000), and MgO's barriers on GaN are 2.3 eV for holes and 0.1 for electrons, against a measured 1.2 and 2.8 (Supardan and colleagues, 2019)."], "quench_ps": 13.8, "partly_crystallised": false, "strongest_bragg_peak_of_the_cations": 0.163, "barriers_ev": {"electrons": 1.494, "holes": 0.976}, "r2scan_gap_at_one_k_point_ev": 1.135, "largest_force_left_ev_angstrom": 0.192, "structure_from_learned_potential": {"lattice_angstrom": [[9.228, 5.328, 0.0], [-9.228, 5.328, 0.0], [0.0, 0.0, 46.164]], "sites_fractional": [["Si", 0.9982, 0.4955, 0.5957], ["Si", 0.1665, 0.8373, 0.5919], ["Si", 0.9955, 0.9997, 0.5949], ["Si", 0.1667, 0.3343, 0.5914], ["Si", 0.3386, 0.6662, 0.5948], ["Si", 0.3263, 0.1618, 0.5948], ["Si", 0.5033, 0.5014, 0.5911], ["Si", 0.667, 0.8395, 0.5953], ["Si", 0.4884, 0.9987, 0.5953], ["Si", 0.6616, 0.3305, 0.5943], ["Si", 0.8295, 0.6642, 0.5911], ["Si", 0.8373, 0.1745, 0.5945], ["C", 0.1669, 0.6662, 0.5819], ["C", 0.3298, 0.0015, 0.5786], ["C", 0.1631, 0.1648, 0.5802], ["C", 0.336, 0.5011, 0.5796], ["C", 0.4995, 0.8357, 0.5812], ["C", 0.4961, 0.3305, 0.5803], ["C", 0.6664, 0.6716, 0.5793], ["C", 0.8317, 0.0032, 0.5807], ["C", 0.6625, 0.1649, 0.5814], ["C", 0.8307, 0.4966, 0.5806], ["C", 0.9966, 0.8322, 0.5801], ["C", 0.0013, 0.3361, 0.579], ["Si", 0.1668, 0.6662, 0.5399], ["Si", 0.3333, 0.0006, 0.5387], ["Si", 0.1657, 0.1657, 0.5393], ["Si", 0.3339, 0.5006, 0.5387], ["Si", 0.5001, 0.8342, 0.5398], ["Si", 0.499, 0.3319, 0.5392], ["Si", 0.6666, 0.6683, 0.5386], ["Si", 0.8328, 0.0007, 0.5397], ["Si", 0.6656, 0.166, 0.5399], ["Si", 0.8331, 0.4986, 0.5393], ["Si", 0.9995, 0.8335, 0.539], ["Si", 0.9998, 0.3337, 0.5388], ["C", 0.1667, 0.5, 0.5256], ["C", 0.3333, 0.8333, 0.5256], ["C", 0.1667, 1.0, 0.5256], ["C", 0.3333, 0.3333, 0.5256], ["C", 0.5, 0.6667, 0.5256], ["C", 0.5, 0.1667, 0.5256], ["C", 0.6667, 0.5, 0.5256], ["C", 0.8333, 0.8333, 0.5256], ["C", 0.6667, 1.0, 0.5256], ["C", 0.8333, 0.3333, 0.5256], ["C", 0.0, 0.6667, 0.5256], ["C", 0.0, 0.1667, 0.5256], ["Si", 0.1667, 0.5, 0.4845], ["Si", 0.3333, 0.8333, 0.4845], ["Si", 0.1667, 1.0, 0.4845], ["Si", 0.3333, 0.3333, 0.4845], ["Si", 0.5, 0.6667, 0.4845], ["Si", 0.5, 0.1667, 0.4845], ["Si", 0.6667, 0.5, 0.4845], ["Si", 0.8333, 0.8333, 0.4845], ["Si", 0.6667, 1.0, 0.4845], ["Si", 0.8333, 0.3333, 0.4845], ["Si", 0.0, 0.6667, 0.4845], ["Si", 0.0, 0.1667, 0.4845], ["C", 0.1667, 0.6667, 0.4709], ["C", 0.3333, 0.0, 0.4709], ["C", 0.1667, 0.1667, 0.4709], ["C", 0.3333, 0.5, 0.4709], ["C", 0.5, 0.8333, 0.4709], ["C", 0.5, 0.3333, 0.4709], ["C", 0.6667, 0.6667, 0.4709], ["C", 0.8333, 0.0, 0.4709], ["C", 0.6667, 0.1667, 0.4709], ["C", 0.8333, 0.5, 0.4709], ["C", 0.0, 0.8333, 0.4709], ["C", 0.0, 0.3333, 0.4709], ["Si", 0.1667, 0.6667, 0.43], ["Si", 0.3333, 0.0, 0.43], ["Si", 0.1667, 0.1667, 0.43], ["Si", 0.3333, 0.5, 0.43], ["Si", 0.5, 0.8333, 0.43], ["Si", 0.5, 0.3333, 0.43], ["Si", 0.6667, 0.6667, 0.43], ["Si", 0.8333, 0.0, 0.43], ["Si", 0.6667, 0.1667, 0.43], ["Si", 0.8333, 0.5, 0.43], ["Si", 0.0, 0.8333, 0.43], ["Si", 0.0, 0.3333, 0.43], ["C", 1.0, 0.5, 0.4165], ["C", 0.1667, 0.8333, 0.4165], ["C", 0.0, 0.0, 0.4165], ["C", 0.1667, 0.3333, 0.4165], ["C", 0.3333, 0.6667, 0.4165], ["C", 0.3333, 0.1667, 0.4165], ["C", 0.5, 0.5, 0.4165], ["C", 0.6667, 0.8333, 0.4165], ["C", 0.5, 1.0, 0.4165], ["C", 0.6667, 0.3333, 0.4165], ["C", 0.8333, 0.6667, 0.4165], ["C", 0.8333, 0.1667, 0.4165], ["Si", 1.0, 0.5, 0.3755], ["Si", 0.1667, 0.8333, 0.3755], ["Si", 0.0, 0.0, 0.3755], ["Si", 0.1667, 0.3333, 0.3755], ["Si", 0.3333, 0.6667, 0.3755], ["Si", 0.3333, 0.1667, 0.3755], ["Si", 0.5, 0.5, 0.3755], ["Si", 0.6667, 0.8333, 0.3755], ["Si", 0.5, 1.0, 0.3755], ["Si", 0.6667, 0.3333, 0.3755], ["Si", 0.8333, 0.6667, 0.3755], ["Si", 0.8333, 0.1667, 0.3755], ["C", 0.1667, 0.6667, 0.3618], ["C", 0.3333, 0.0, 0.3618], ["C", 0.1667, 0.1667, 0.3618], ["C", 0.3333, 0.5, 0.3618], ["C", 0.5, 0.8333, 0.3618], ["C", 0.5, 0.3333, 0.3618], ["C", 0.6667, 0.6667, 0.3618], ["C", 0.8333, 0.0, 0.3618], ["C", 0.6667, 0.1667, 0.3618], ["C", 0.8333, 0.5, 0.3618], ["C", 0.0, 0.8333, 0.3618], ["C", 0.0, 0.3333, 0.3618], ["H", 0.1667, 0.6667, 0.3386], ["H", 0.3333, 0.0, 0.3386], ["H", 0.1667, 0.1667, 0.3386], ["H", 0.3333, 0.5, 0.3386], ["H", 0.5, 0.8333, 0.3386], ["H", 0.5, 0.3333, 0.3386], ["H", 0.6667, 0.6667, 0.3386], ["H", 0.8333, 0.0, 0.3386], ["H", 0.6667, 0.1667, 0.3386], ["H", 0.8333, 0.5, 0.3386], ["H", 0.0, 0.8333, 0.3386], ["H", 0.0, 0.3333, 0.3386], ["Si", 0.003, 0.5061, 0.9988], ["Si", 0.169, 0.8398, 0.9976], ["Si", 0.9988, 0.0049, 0.9985], ["Si", 0.1753, 0.3365, 0.0006], ["Si", 0.3309, 0.6671, 0.9984], ["Si", 0.3318, 0.1663, 0.0016], ["Si", 0.4992, 0.5046, 0.002], ["Si", 0.6704, 0.8413, 0.9998], ["Si", 0.4985, 0.0034, 0.9996], ["Si", 0.6664, 0.3337, 0.0076], ["Si", 0.8205, 0.6633, 0.9984], ["Si", 0.8391, 0.1757, 0.9992], ["C", 0.1672, 0.6721, 0.0127], ["C", 0.3332, 0.0022, 0.0149], ["C", 0.1667, 0.1662, 0.014], ["C", 0.3346, 0.5045, 0.0147], ["C", 0.4997, 0.8357, 0.012], ["C", 0.4992, 0.3347, 0.014], ["C", 0.6648, 0.6713, 0.0143], ["C", 0.835, 0.0067, 0.0138], ["C", 0.6679, 0.1675, 0.0138], ["C", 0.833, 0.5027, 0.0128], ["C", 0.9951, 0.8316, 0.0105], ["C", 0.0059, 0.3395, 0.0128], ["Si", 0.1672, 0.668, 0.0538], ["Si", 0.3325, 0.9993, 0.0549], ["Si", 0.1659, 0.1657, 0.0547], ["Si", 0.3333, 0.5016, 0.0549], ["Si", 0.4994, 0.8332, 0.0538], ["Si", 0.4992, 0.3331, 0.0557], ["Si", 0.6667, 0.6686, 0.0548], ["Si", 0.834, 0.0014, 0.0543], ["Si", 0.6668, 0.1658, 0.0553], ["Si", 0.8343, 0.5015, 0.055], ["Si", 0.999, 0.833, 0.0532], ["Si", 0.0018, 0.3345, 0.0541], ["C", 0.1667, 0.5, 0.0681], ["C", 0.3333, 0.8333, 0.0681], ["C", 0.1667, 1.0, 0.0681], ["C", 0.3333, 0.3333, 0.0681], ["C", 0.5, 0.6667, 0.0681], ["C", 0.5, 0.1667, 0.0681], ["C", 0.6667, 0.5, 0.0681], ["C", 0.8333, 0.8333, 0.0681], ["C", 0.6667, 1.0, 0.0681], ["C", 0.8333, 0.3333, 0.0681], ["C", 0.0, 0.6667, 0.0681], ["C", 0.0, 0.1667, 0.0681], ["Si", 0.1667, 0.5, 0.1091], ["Si", 0.3333, 0.8333, 0.1091], ["Si", 0.1667, 1.0, 0.1091], ["Si", 0.3333, 0.3333, 0.1091], ["Si", 0.5, 0.6667, 0.1091], ["Si", 0.5, 0.1667, 0.1091], ["Si", 0.6667, 0.5, 0.1091], ["Si", 0.8333, 0.8333, 0.1091], ["Si", 0.6667, 1.0, 0.1091], ["Si", 0.8333, 0.3333, 0.1091], ["Si", 0.0, 0.6667, 0.1091], ["Si", 0.0, 0.1667, 0.1091], ["C", 0.1667, 0.6667, 0.1227], ["C", 0.3333, 0.0, 0.1227], ["C", 0.1667, 0.1667, 0.1227], ["C", 0.3333, 0.5, 0.1227], ["C", 0.5, 0.8333, 0.1227], ["C", 0.5, 0.3333, 0.1227], ["C", 0.6667, 0.6667, 0.1227], ["C", 0.8333, 0.0, 0.1227], ["C", 0.6667, 0.1667, 0.1227], ["C", 0.8333, 0.5, 0.1227], ["C", 0.0, 0.8333, 0.1227], ["C", 0.0, 0.3333, 0.1227], ["Si", 0.1667, 0.6667, 0.1636], ["Si", 0.3333, 0.0, 0.1636], ["Si", 0.1667, 0.1667, 0.1636], ["Si", 0.3333, 0.5, 0.1636], ["Si", 0.5, 0.8333, 0.1636], ["Si", 0.5, 0.3333, 0.1636], ["Si", 0.6667, 0.6667, 0.1636], ["Si", 0.8333, 0.0, 0.1636], ["Si", 0.6667, 0.1667, 0.1636], ["Si", 0.8333, 0.5, 0.1636], ["Si", 0.0, 0.8333, 0.1636], ["Si", 0.0, 0.3333, 0.1636], ["C", 1.0, 0.5, 0.1771], ["C", 0.1667, 0.8333, 0.1771], ["C", 0.0, 0.0, 0.1771], ["C", 0.1667, 0.3333, 0.1771], ["C", 0.3333, 0.6667, 0.1771], ["C", 0.3333, 0.1667, 0.1771], ["C", 0.5, 0.5, 0.1771], ["C", 0.6667, 0.8333, 0.1771], ["C", 0.5, 1.0, 0.1771], ["C", 0.6667, 0.3333, 0.1771], ["C", 0.8333, 0.6667, 0.1771], ["C", 0.8333, 0.1667, 0.1771], ["Si", 1.0, 0.5, 0.2182], ["Si", 0.1667, 0.8333, 0.2182], ["Si", 0.0, 0.0, 0.2182], ["Si", 0.1667, 0.3333, 0.2182], ["Si", 0.3333, 0.6667, 0.2182], ["Si", 0.3333, 0.1667, 0.2182], ["Si", 0.5, 0.5, 0.2182], ["Si", 0.6667, 0.8333, 0.2182], ["Si", 0.5, 1.0, 0.2182], ["Si", 0.6667, 0.3333, 0.2182], ["Si", 0.8333, 0.6667, 0.2182], ["Si", 0.8333, 0.1667, 0.2182], ["C", 0.1667, 0.6667, 0.2318], ["C", 0.3333, 0.0, 0.2318], ["C", 0.1667, 0.1667, 0.2318], ["C", 0.3333, 0.5, 0.2318], ["C", 0.5, 0.8333, 0.2318], ["C", 0.5, 0.3333, 0.2318], ["C", 0.6667, 0.6667, 0.2318], ["C", 0.8333, 0.0, 0.2318], ["C", 0.6667, 0.1667, 0.2318], ["C", 0.8333, 0.5, 0.2318], ["C", 0.0, 0.8333, 0.2318], ["C", 0.0, 0.3333, 0.2318], ["H", 0.1667, 0.6667, 0.255], ["H", 0.3333, 0.0, 0.255], ["H", 0.1667, 0.1667, 0.255], ["H", 0.3333, 0.5, 0.255], ["H", 0.5, 0.8333, 0.255], ["H", 0.5, 0.3333, 0.255], ["H", 0.6667, 0.6667, 0.255], ["H", 0.8333, 0.0, 0.255], ["H", 0.6667, 0.1667, 0.255], ["H", 0.8333, 0.5, 0.255], ["H", 0.0, 0.8333, 0.255], ["H", 0.0, 0.3333, 0.255], ["B", 0.0026, 0.6147, 0.7091], ["N", 0.3118, 0.4549, 0.7616], ["Y", 0.3175, 0.8053, 0.9302], ["N", 0.2482, 0.6165, 0.848], ["O", 0.1125, 0.1101, 0.7429], ["O", 0.626, 0.7495, 0.6982], ["Y", 0.1836, 0.3737, 0.8316], ["B", 0.9346, 0.2423, 0.8853], ["N", 0.1243, 0.748, 0.7001], ["O", 0.7117, 0.0174, 0.8367], ["O", 0.8366, 0.1944, 0.9645], ["N", 0.2487, 0.2723, 0.6699], ["O", 0.5339, 0.9399, 0.7684], ["N", 0.9908, 0.0189, 0.9615], ["O", 0.2158, 0.7833, 0.8829], ["B", 0.3571, 0.3601, 0.7767], ["O", 0.7777, 0.5867, 0.7887], ["O", 0.4789, 0.2819, 0.6691], ["Y", 0.8425, 0.833, 0.6604], ["O", 0.2834, 0.6671, 0.755], ["O", 0.8047, 0.9454, 0.9205], ["B", 0.957, 0.3371, 0.6441], ["O", 0.0002, 0.2603, 0.7998], ["O", 0.3508, 0.6559, 0.6302], ["O", 0.338, 0.3618, 0.8634], ["O", 0.2608, 0.1283, 0.8863], ["O", 0.602, 0.3949, 0.7433], ["B", 0.669, 0.5606, 0.6411], ["Y", 0.7411, 0.3264, 0.7195], ["B", 0.6326, 0.5938, 0.9503], ["O", 0.2378, 0.5917, 0.9015], ["B", 0.832, 0.4949, 0.7893], ["Y", 0.3834, 0.9095, 0.7322], ["O", 0.6714, 0.5775, 0.6699], ["Y", 0.1062, 0.4373, 0.9366], ["B", 0.5994, 0.2854, 0.6573], ["O", 0.5717, 0.8047, 0.8673], ["N", 0.8551, 0.2009, 0.6309], ["B", 0.3428, 0.2284, 0.656], ["O", 0.1663, 0.1494, 0.8403], ["N", 0.7035, 0.8717, 0.9628], ["O", 0.2834, 0.9576, 0.6732], ["B", 0.5852, 0.9032, 0.8471], ["Y", 0.386, 0.0184, 0.8686], ["O", 0.5677, 0.9385, 0.7022], ["N", 0.4563, 0.9944, 0.6322], ["O", 0.8055, 0.9909, 0.6896], ["O", 0.8346, 0.2494, 0.7498], ["O", 0.6704, 0.8449, 0.6316], ["O", 0.0045, 0.4808, 0.7067], ["N", 0.6327, 0.6677, 0.9241], ["B", 0.6993, 0.244, 0.872], ["O", 0.2454, 0.5656, 0.6844], ["O", 0.1815, 0.8579, 0.6276], ["N", 0.7999, 0.2443, 0.8904], ["O", 0.6791, 0.2493, 0.6749], ["Y", 0.9988, 0.7645, 0.764], ["N", 0.2102, 0.8833, 0.9613], ["B", 0.2975, 0.4343, 0.7295], ["Y", 0.1859, 0.6827, 0.6534], ["Y", 0.686, 0.0851, 0.9293], ["Y", 0.434, 0.5564, 0.6678], ["O", 0.8759, 0.5932, 0.7223], ["O", 0.8803, 0.8411, 0.8547], ["Y", 0.659, 0.0448, 0.6555], ["N", 0.7474, 0.9331, 0.7818], ["O", 0.5331, 0.5115, 0.6275], ["B", 0.345, 0.7505, 0.8384], ["Y", 0.9268, 0.0304, 0.8291], ["Y", 0.7332, 0.1397, 0.7918], ["O", 0.4823, 0.9854, 0.905], ["O", 0.1539, 0.3764, 0.7195], ["N", 0.0401, 0.3228, 0.6702], ["N", 0.0027, 0.4813, 0.6329], ["O", 0.3432, 0.4087, 0.9213], ["N", 0.4845, 0.023, 0.9626], ["N", 0.6601, 0.5822, 0.8573], ["O", 0.0478, 0.9283, 0.6873], ["N", 0.3577, 0.2343, 0.7622], ["O", 0.9736, 0.5481, 0.7792], ["B", 0.3572, 0.4256, 0.9505], ["O", 0.0012, 0.5144, 0.964], ["B", 0.224, 0.0977, 0.7532], ["Y", 0.4835, 0.5825, 0.8851], ["O", 0.7486, 0.3578, 0.8005], ["B", 0.3457, 0.019, 0.9622], ["B", 0.2551, 0.2118, 0.8639], ["O", 0.0126, 0.2389, 0.9098], ["B", 0.3746, 0.6197, 0.7617], ["N", 0.4972, 0.498, 0.9649], ["B", 0.1542, 0.306, 0.6546], ["B", 0.693, 0.8086, 0.9334], ["B", 0.1465, 0.8814, 0.6872], ["B", 0.665, 0.8922, 0.6997], ["O", 0.3366, 0.1493, 0.965], ["O", 0.7656, 0.6303, 0.964], ["N", 0.3137, 0.1317, 0.6315], ["N", 0.2136, 0.3432, 0.9643], ["B", 0.3189, 0.9959, 0.6411], ["O", 0.8353, 0.8153, 0.7478], ["O", 0.6526, 0.3437, 0.6302], ["Y", 0.0522, 0.4041, 0.7626], ["N", 0.4449, 0.8883, 0.8345], ["Y", 0.5941, 0.4106, 0.8258], ["Y", 0.0497, 0.1327, 0.7007], ["Y", 0.6553, 0.6133, 0.7322], ["B", 0.6027, 0.8618, 0.7715], ["B", 0.1146, 0.4442, 0.6932], ["O", 0.982, 0.9824, 0.6296], ["O", 0.5264, 0.7074, 0.7642], ["B", 0.848, 0.891, 0.7734], ["O", 0.3918, 0.3912, 0.8048], ["N", 0.5909, 0.2362, 0.8567], ["B", 0.7718, 0.7141, 0.8563], ["O", 0.9909, 0.2473, 0.8587], ["O", 0.5066, 0.1504, 0.735], ["O", 0.4177, 0.484, 0.7142], ["O", 0.2202, 0.9638, 0.7533], ["O", 0.3195, 0.6547, 0.963], ["B", 0.4855, 0.2565, 0.747], ["Y", 0.1659, 0.162, 0.9284], ["B", 0.2246, 0.6624, 0.8774], ["O", 0.184, 0.3455, 0.6264], ["O", 0.9633, 0.9157, 0.791], ["O", 0.8024, 0.6479, 0.6273], ["B", 0.8525, 0.9638, 0.9508]]}, "structure_after_r2scan": {"lattice_angstrom": [[9.228, 5.328, 0.0], [-9.228, 5.328, 0.0], [0.0, 0.0, 46.164]], "sites_fractional": [["Si", 0.9999, 0.493, 0.5958], ["Si", 0.1668, 0.8333, 0.5917], ["Si", 0.9956, 0.9968, 0.5947], ["Si", 0.1685, 0.3315, 0.592], ["Si", 0.3399, 0.6643, 0.5944], ["Si", 0.3254, 0.157, 0.5947], ["Si", 0.5036, 0.4991, 0.5916], ["Si", 0.6671, 0.8362, 0.5948], ["Si", 0.4891, 0.9958, 0.5952], ["Si", 0.6635, 0.3321, 0.5941], ["Si", 0.8303, 0.6617, 0.5913], ["Si", 0.838, 0.1721, 0.5944], ["C", 0.1675, 0.6632, 0.5817], ["C", 0.3302, 0.9983, 0.5784], ["C", 0.1635, 0.1625, 0.5802], ["C", 0.3365, 0.4987, 0.5797], ["C", 0.5003, 0.8339, 0.5808], ["C", 0.4965, 0.3282, 0.5806], ["C", 0.6669, 0.6688, 0.5793], ["C", 0.8321, 0.001, 0.5805], ["C", 0.6631, 0.1646, 0.582], ["C", 0.8323, 0.4951, 0.5806], ["C", 0.9973, 0.8297, 0.5801], ["C", 0.003, 0.3337, 0.5792], ["Si", 0.1668, 0.6654, 0.5398], ["Si", 0.3332, 0.0001, 0.5386], ["Si", 0.1656, 0.1653, 0.5393], ["Si", 0.3341, 0.5001, 0.5388], ["Si", 0.5002, 0.8339, 0.5397], ["Si", 0.4989, 0.3315, 0.5393], ["Si", 0.6666, 0.6679, 0.5387], ["Si", 0.833, 0.0004, 0.5396], ["Si", 0.6656, 0.1662, 0.5399], ["Si", 0.8333, 0.4983, 0.5393], ["Si", 0.9994, 0.833, 0.539], ["Si", 0.0004, 0.3333, 0.539], ["C", 0.1667, 0.5, 0.5256], ["C", 0.3333, 0.8333, 0.5256], ["C", 0.1667, 1.0, 0.5256], ["C", 0.3333, 0.3333, 0.5256], ["C", 0.5, 0.6667, 0.5256], ["C", 0.5, 0.1667, 0.5256], ["C", 0.6667, 0.5, 0.5256], ["C", 0.8333, 0.8333, 0.5256], ["C", 0.6667, 1.0, 0.5256], ["C", 0.8333, 0.3333, 0.5256], ["C", 0.0, 0.6667, 0.5256], ["C", 0.0, 0.1667, 0.5256], ["Si", 0.1667, 0.5, 0.4845], ["Si", 0.3333, 0.8333, 0.4845], ["Si", 0.1667, 1.0, 0.4845], ["Si", 0.3333, 0.3333, 0.4845], ["Si", 0.5, 0.6667, 0.4845], ["Si", 0.5, 0.1667, 0.4845], ["Si", 0.6667, 0.5, 0.4845], ["Si", 0.8333, 0.8333, 0.4845], ["Si", 0.6667, 1.0, 0.4845], ["Si", 0.8333, 0.3333, 0.4845], ["Si", 0.0, 0.6667, 0.4845], ["Si", 0.0, 0.1667, 0.4845], ["C", 0.1667, 0.6667, 0.4709], ["C", 0.3333, 0.0, 0.4709], ["C", 0.1667, 0.1667, 0.4709], ["C", 0.3333, 0.5, 0.4709], ["C", 0.5, 0.8333, 0.4709], ["C", 0.5, 0.3333, 0.4709], ["C", 0.6667, 0.6667, 0.4709], ["C", 0.8333, 0.0, 0.4709], ["C", 0.6667, 0.1667, 0.4709], ["C", 0.8333, 0.5, 0.4709], ["C", 0.0, 0.8333, 0.4709], ["C", 0.0, 0.3333, 0.4709], ["Si", 0.1667, 0.6667, 0.43], ["Si", 0.3333, 0.0, 0.43], ["Si", 0.1667, 0.1667, 0.43], ["Si", 0.3333, 0.5, 0.43], ["Si", 0.5, 0.8333, 0.43], ["Si", 0.5, 0.3333, 0.43], ["Si", 0.6667, 0.6667, 0.43], ["Si", 0.8333, 0.0, 0.43], ["Si", 0.6667, 0.1667, 0.43], ["Si", 0.8333, 0.5, 0.43], ["Si", 0.0, 0.8333, 0.43], ["Si", 0.0, 0.3333, 0.43], ["C", 1.0, 0.5, 0.4165], ["C", 0.1667, 0.8333, 0.4165], ["C", 0.0, 0.0, 0.4165], ["C", 0.1667, 0.3333, 0.4165], ["C", 0.3333, 0.6667, 0.4165], ["C", 0.3333, 0.1667, 0.4165], ["C", 0.5, 0.5, 0.4165], ["C", 0.6667, 0.8333, 0.4165], ["C", 0.5, 1.0, 0.4165], ["C", 0.6667, 0.3333, 0.4165], ["C", 0.8333, 0.6667, 0.4165], ["C", 0.8333, 0.1667, 0.4165], ["Si", 1.0, 0.5, 0.3755], ["Si", 0.1667, 0.8333, 0.3755], ["Si", 0.0, 0.0, 0.3755], ["Si", 0.1667, 0.3333, 0.3755], ["Si", 0.3333, 0.6667, 0.3755], ["Si", 0.3333, 0.1667, 0.3755], ["Si", 0.5, 0.5, 0.3755], ["Si", 0.6667, 0.8333, 0.3755], ["Si", 0.5, 1.0, 0.3755], ["Si", 0.6667, 0.3333, 0.3755], ["Si", 0.8333, 0.6667, 0.3755], ["Si", 0.8333, 0.1667, 0.3755], ["C", 0.1667, 0.6667, 0.3618], ["C", 0.3333, 0.0, 0.3618], ["C", 0.1667, 0.1667, 0.3618], ["C", 0.3333, 0.5, 0.3618], ["C", 0.5, 0.8333, 0.3618], ["C", 0.5, 0.3333, 0.3618], ["C", 0.6667, 0.6667, 0.3618], ["C", 0.8333, 0.0, 0.3618], ["C", 0.6667, 0.1667, 0.3618], ["C", 0.8333, 0.5, 0.3618], ["C", 0.0, 0.8333, 0.3618], ["C", 0.0, 0.3333, 0.3618], ["H", 0.1667, 0.6667, 0.3386], ["H", 0.3333, 0.0, 0.3386], ["H", 0.1667, 0.1667, 0.3386], ["H", 0.3333, 0.5, 0.3386], ["H", 0.5, 0.8333, 0.3386], ["H", 0.5, 0.3333, 0.3386], ["H", 0.6667, 0.6667, 0.3386], ["H", 0.8333, 0.0, 0.3386], ["H", 0.6667, 0.1667, 0.3386], ["H", 0.8333, 0.5, 0.3386], ["H", 0.0, 0.8333, 0.3386], ["H", 0.0, 0.3333, 0.3386], ["Si", 0.0077, 0.5072, 0.9982], ["Si", 0.1691, 0.8381, 0.9981], ["Si", 0.9987, 0.0026, 0.998], ["Si", 0.1742, 0.3367, 0.9985], ["Si", 0.3368, 0.6704, 0.9986], ["Si", 0.3318, 0.1639, 0.0013], ["Si", 0.4963, 0.501, 0.0016], ["Si", 0.6697, 0.8369, 0.9996], ["Si", 0.4994, 0.0048, 0.0003], ["Si", 0.667, 0.3326, 0.0072], ["Si", 0.819, 0.6581, 0.9987], ["Si", 0.8349, 0.171, 0.9992], ["C", 0.1695, 0.6715, 0.0129], ["C", 0.3324, 0.001, 0.0154], ["C", 0.167, 0.1668, 0.0131], ["C", 0.3328, 0.5026, 0.0143], ["C", 0.503, 0.8375, 0.0127], ["C", 0.4996, 0.3331, 0.0139], ["C", 0.6634, 0.6679, 0.0143], ["C", 0.8344, 0.0041, 0.0133], ["C", 0.669, 0.1674, 0.0145], ["C", 0.8356, 0.5008, 0.0128], ["C", 0.9943, 0.8294, 0.0106], ["C", 0.0038, 0.3367, 0.0118], ["Si", 0.1676, 0.6677, 0.0538], ["Si", 0.3323, 0.9991, 0.0551], ["Si", 0.1659, 0.166, 0.0541], ["Si", 0.3328, 0.5009, 0.0545], ["Si", 0.5002, 0.8336, 0.0539], ["Si", 0.4993, 0.3327, 0.0555], ["Si", 0.6661, 0.668, 0.0547], ["Si", 0.8338, 0.0009, 0.0541], ["Si", 0.6671, 0.166, 0.0555], ["Si", 0.8348, 0.5008, 0.0549], ["Si", 0.9986, 0.8324, 0.0531], ["Si", 0.0016, 0.334, 0.0535], ["C", 0.1667, 0.5, 0.0681], ["C", 0.3333, 0.8333, 0.0681], ["C", 0.1667, 1.0, 0.0681], ["C", 0.3333, 0.3333, 0.0681], ["C", 0.5, 0.6667, 0.0681], ["C", 0.5, 0.1667, 0.0681], ["C", 0.6667, 0.5, 0.0681], ["C", 0.8333, 0.8333, 0.0681], ["C", 0.6667, 1.0, 0.0681], ["C", 0.8333, 0.3333, 0.0681], ["C", 0.0, 0.6667, 0.0681], ["C", 0.0, 0.1667, 0.0681], ["Si", 0.1667, 0.5, 0.1091], ["Si", 0.3333, 0.8333, 0.1091], ["Si", 0.1667, 1.0, 0.1091], ["Si", 0.3333, 0.3333, 0.1091], ["Si", 0.5, 0.6667, 0.1091], ["Si", 0.5, 0.1667, 0.1091], ["Si", 0.6667, 0.5, 0.1091], ["Si", 0.8333, 0.8333, 0.1091], ["Si", 0.6667, 1.0, 0.1091], ["Si", 0.8333, 0.3333, 0.1091], ["Si", 0.0, 0.6667, 0.1091], ["Si", 0.0, 0.1667, 0.1091], ["C", 0.1667, 0.6667, 0.1227], ["C", 0.3333, 0.0, 0.1227], ["C", 0.1667, 0.1667, 0.1227], ["C", 0.3333, 0.5, 0.1227], ["C", 0.5, 0.8333, 0.1227], ["C", 0.5, 0.3333, 0.1227], ["C", 0.6667, 0.6667, 0.1227], ["C", 0.8333, 0.0, 0.1227], ["C", 0.6667, 0.1667, 0.1227], ["C", 0.8333, 0.5, 0.1227], ["C", 0.0, 0.8333, 0.1227], ["C", 0.0, 0.3333, 0.1227], ["Si", 0.1667, 0.6667, 0.1636], ["Si", 0.3333, 0.0, 0.1636], ["Si", 0.1667, 0.1667, 0.1636], ["Si", 0.3333, 0.5, 0.1636], ["Si", 0.5, 0.8333, 0.1636], ["Si", 0.5, 0.3333, 0.1636], ["Si", 0.6667, 0.6667, 0.1636], ["Si", 0.8333, 0.0, 0.1636], ["Si", 0.6667, 0.1667, 0.1636], ["Si", 0.8333, 0.5, 0.1636], ["Si", 0.0, 0.8333, 0.1636], ["Si", 0.0, 0.3333, 0.1636], ["C", 1.0, 0.5, 0.1771], ["C", 0.1667, 0.8333, 0.1771], ["C", 0.0, 0.0, 0.1771], ["C", 0.1667, 0.3333, 0.1771], ["C", 0.3333, 0.6667, 0.1771], ["C", 0.3333, 0.1667, 0.1771], ["C", 0.5, 0.5, 0.1771], ["C", 0.6667, 0.8333, 0.1771], ["C", 0.5, 1.0, 0.1771], ["C", 0.6667, 0.3333, 0.1771], ["C", 0.8333, 0.6667, 0.1771], ["C", 0.8333, 0.1667, 0.1771], ["Si", 1.0, 0.5, 0.2182], ["Si", 0.1667, 0.8333, 0.2182], ["Si", 0.0, 0.0, 0.2182], ["Si", 0.1667, 0.3333, 0.2182], ["Si", 0.3333, 0.6667, 0.2182], ["Si", 0.3333, 0.1667, 0.2182], ["Si", 0.5, 0.5, 0.2182], ["Si", 0.6667, 0.8333, 0.2182], ["Si", 0.5, 1.0, 0.2182], ["Si", 0.6667, 0.3333, 0.2182], ["Si", 0.8333, 0.6667, 0.2182], ["Si", 0.8333, 0.1667, 0.2182], ["C", 0.1667, 0.6667, 0.2318], ["C", 0.3333, 0.0, 0.2318], ["C", 0.1667, 0.1667, 0.2318], ["C", 0.3333, 0.5, 0.2318], ["C", 0.5, 0.8333, 0.2318], ["C", 0.5, 0.3333, 0.2318], ["C", 0.6667, 0.6667, 0.2318], ["C", 0.8333, 0.0, 0.2318], ["C", 0.6667, 0.1667, 0.2318], ["C", 0.8333, 0.5, 0.2318], ["C", 0.0, 0.8333, 0.2318], ["C", 0.0, 0.3333, 0.2318], ["H", 0.1667, 0.6667, 0.255], ["H", 0.3333, 0.0, 0.255], ["H", 0.1667, 0.1667, 0.255], ["H", 0.3333, 0.5, 0.255], ["H", 0.5, 0.8333, 0.255], ["H", 0.5, 0.3333, 0.255], ["H", 0.6667, 0.6667, 0.255], ["H", 0.8333, 0.0, 0.255], ["H", 0.6667, 0.1667, 0.255], ["H", 0.8333, 0.5, 0.255], ["H", 0.0, 0.8333, 0.255], ["H", 0.0, 0.3333, 0.255], ["B", 0.0067, 0.5917, 0.7091], ["N", 0.3233, 0.4293, 0.7597], ["Y", 0.2386, 0.7279, 0.9317], ["N", 0.2355, 0.5523, 0.8534], ["O", 0.1172, 0.0831, 0.7424], ["O", 0.628, 0.7362, 0.695], ["Y", 0.1773, 0.3194, 0.8328], ["B", 0.9281, 0.1834, 0.8841], ["N", 0.1242, 0.7288, 0.7007], ["O", 0.7019, 0.9609, 0.8339], ["O", 0.8219, 0.1797, 0.9637], ["N", 0.2386, 0.2467, 0.6699], ["O", 0.5438, 0.9133, 0.7684], ["N", 0.9903, 0.0137, 0.961], ["O", 0.1899, 0.7291, 0.8803], ["B", 0.3631, 0.3339, 0.7757], ["O", 0.7911, 0.5505, 0.7965], ["O", 0.4727, 0.2633, 0.6698], ["Y", 0.8379, 0.8187, 0.6583], ["O", 0.2874, 0.6385, 0.7549], ["O", 0.8045, 0.9215, 0.9196], ["B", 0.9594, 0.3315, 0.6441], ["O", 0.0098, 0.2295, 0.7987], ["O", 0.3558, 0.6553, 0.6299], ["O", 0.3496, 0.3118, 0.8623], ["O", 0.2638, 0.083, 0.8875], ["O", 0.6072, 0.3725, 0.7428], ["B", 0.6718, 0.523, 0.6406], ["Y", 0.7501, 0.2996, 0.7208], ["B", 0.626, 0.5759, 0.9508], ["O", 0.1313, 0.5136, 0.9037], ["B", 0.8355, 0.454, 0.7917], ["Y", 0.3872, 0.8843, 0.7339], ["O", 0.6748, 0.5528, 0.6702], ["Y", 0.0059, 0.3465, 0.9358], ["B", 0.5998, 0.2819, 0.6592], ["O", 0.5822, 0.7431, 0.8625], ["N", 0.8533, 0.1977, 0.6307], ["B", 0.3371, 0.2108, 0.6563], ["O", 0.1609, 0.0991, 0.842], ["N", 0.702, 0.8582, 0.9619], ["O", 0.2767, 0.9387, 0.6731], ["B", 0.5799, 0.8434, 0.8447], ["Y", 0.3748, 0.9574, 0.8705], ["O", 0.5627, 0.9191, 0.7011], ["N", 0.459, 0.9905, 0.6322], ["O", 0.8038, 0.9798, 0.6893], ["O", 0.848, 0.2137, 0.7481], ["O", 0.6705, 0.8418, 0.631], ["O", 0.0138, 0.4618, 0.7078], ["N", 0.6372, 0.6474, 0.9239], ["B", 0.6978, 0.1897, 0.8742], ["O", 0.2484, 0.5509, 0.6837], ["O", 0.1839, 0.849, 0.6272], ["N", 0.7979, 0.1899, 0.8936], ["O", 0.683, 0.2446, 0.6749], ["Y", 0.0003, 0.7239, 0.7649], ["N", 0.2103, 0.8769, 0.9618], ["B", 0.3064, 0.411, 0.7276], ["Y", 0.1917, 0.6766, 0.6542], ["Y", 0.6423, 0.022, 0.9316], ["Y", 0.4378, 0.5525, 0.6659], ["O", 0.8762, 0.5622, 0.7216], ["O", 0.8937, 0.7817, 0.8546], ["Y", 0.6598, 0.0363, 0.6551], ["N", 0.7543, 0.8981, 0.7796], ["O", 0.535, 0.5058, 0.6275], ["B", 0.3335, 0.6857, 0.8432], ["Y", 0.918, 0.9674, 0.8308], ["Y", 0.7513, 0.1066, 0.7912], ["O", 0.4399, 0.9038, 0.9092], ["O", 0.1625, 0.356, 0.718], ["N", 0.0401, 0.3099, 0.6698], ["N", 0.0074, 0.4766, 0.633], ["O", 0.3517, 0.3856, 0.9203], ["N", 0.4905, 0.0345, 0.9643], ["N", 0.677, 0.5209, 0.8604], ["O", 0.0381, 0.9024, 0.6871], ["N", 0.3626, 0.2066, 0.7615], ["O", 0.9705, 0.5045, 0.7783], ["B", 0.3481, 0.4169, 0.949], ["O", 0.018, 0.5217, 0.963], ["B", 0.2279, 0.0699, 0.7532], ["Y", 0.5002, 0.5357, 0.8842], ["O", 0.746, 0.3108, 0.7997], ["B", 0.3463, 0.0109, 0.9617], ["B", 0.2589, 0.1628, 0.8643], ["O", 0.023, 0.1916, 0.9057], ["B", 0.3818, 0.5927, 0.7604], ["N", 0.4877, 0.4887, 0.9647], ["B", 0.1518, 0.2894, 0.6546], ["B", 0.6965, 0.7881, 0.9326], ["B", 0.1416, 0.8619, 0.6876], ["B", 0.6637, 0.8777, 0.6982], ["O", 0.3322, 0.1414, 0.965], ["O", 0.7575, 0.6089, 0.9652], ["N", 0.3128, 0.1211, 0.6312], ["N", 0.2014, 0.3438, 0.9614], ["B", 0.317, 0.9842, 0.6407], ["O", 0.8324, 0.7637, 0.7481], ["O", 0.6595, 0.3674, 0.6327], ["Y", 0.0629, 0.3735, 0.7619], ["N", 0.4321, 0.822, 0.8371], ["Y", 0.5927, 0.3594, 0.8267], ["Y", 0.0462, 0.111, 0.7013], ["Y", 0.6654, 0.5824, 0.723], ["B", 0.6092, 0.8307, 0.77], ["B", 0.1191, 0.427, 0.6929], ["O", 0.9811, 0.9779, 0.6294], ["O", 0.5321, 0.6803, 0.7618], ["B", 0.8486, 0.848, 0.7725], ["O", 0.3941, 0.3598, 0.8043], ["N", 0.5887, 0.1769, 0.8585], ["B", 0.7881, 0.6531, 0.8573], ["O", 0.9657, 0.1818, 0.8562], ["O", 0.5153, 0.1265, 0.7354], ["O", 0.4237, 0.4636, 0.7112], ["O", 0.222, 0.9348, 0.754], ["O", 0.3446, 0.673, 0.9638], ["B", 0.4919, 0.2323, 0.7468], ["Y", 0.1789, 0.1476, 0.9281], ["B", 0.1763, 0.5945, 0.8787], ["O", 0.1929, 0.3421, 0.6269], ["O", 0.9635, 0.8744, 0.7906], ["O", 0.8043, 0.6388, 0.6273], ["B", 0.8524, 0.9491, 0.9498]]}, "definitions": "The barrier for holes is the channel's valence edge less the insulator's, and that for electrons is the insulator's conduction edge less the channel's. By our own rule, the glass's valence edge passes over one filled level for every 20 anions, which in oxides usually puts it 0.2 to 0.7 eV under the highest, and with nitrogen can put it further. Its conduction edge passes over up to as many empty levels that are spread over fewer than ten atoms.", "run_times": ["r²SCAN and HSE06 on the channel's crystal (8 atoms): 8 s on 16 vCPUs (Intel Xeon).", "melt, quench and vibrations of the glass with PET-MAD, 6 runs (120 atoms): 2,911 to 3,081 s each on 4 vCPUs (AMD EPYC).", "r²SCAN relaxation of the glass in the DFT code, 6 runs (120 atoms): 282 to 682 s each on 16 vCPUs (Intel Xeon).", "levels of the glass in the DFT code, once with HSE06 and twice with dielectric-dependent PBE0, 6 runs (120 atoms): 299 to 639 s each on 16 vCPUs (Intel Xeon).", "melt and quench of the insulator on the channel with PET-MAD, 10 runs (294 atoms): 833 to 1,771 s each on 16 vCPUs (AMD EPYC, Intel Xeon).", "r²SCAN relaxation of the stack in the DFT code, 10 runs (390 atoms): 203 to 531 s each on 16 vCPUs (Intel Xeon)."]}